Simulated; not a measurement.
{"reaction": "[Ru(H₂O)₆]³⁺ + C₆H₄O₂²⁻ ⇌ [Ru(C₆H₄O₂)(H₂O)₄]⁺ + 2 H₂O", "what": "Binding of C₆H₄O₂²⁻, to give Ru(III) with 1 × catecholate, at a net charge of +1", "ligand": {"name": "catecholate", "as_a_neutral_molecule": "C₆H₆O₂", "SMILES_without_its_movable_protons,_and_with_its_donors_numbered": "[O-:1]c1ccccc1[O-:2]"}, "about": "An equilibrium in water at 25 °C and infinite dilution, of the sort that decides what wet etches, cleans and polishes dissolve and keep in solution. A complex here has one central atom, and is given in its lowest form found, with whatever number of bound waters that has. Ions and ligands are crossed to fill series, so many of these species would really precipitate, polymerise or react further, or form too slowly to be seen, and none of that is considered.", "series": ["Binding of C₆H₄O₂²⁻, to give M(III) with 1 × catecholate, at a net charge of +1", "Binding of L, with a charge of −2, to give Ru(III) with 1 × L, at a net charge of +1", "Binding of C₆H₄O₂²⁻, to give Ru(III) with n × catecholate, at a net charge of +3 − 2n"], "method": {"solvent": "There are two models of the water, both inside a continuum. The fuller one gives each solute 12 explicit outer waters, beyond any that are bound to its centre. The other has no outer waters. The continuum has no hydrogen bonds, and hydrates small or highly charged ions too weakly, so without outer waters a reaction that neutralises charge is often too favourable by many powers of ten.", "structures": "The learned potential OrbMol-v2, with a cheap continuum and corrections from DFT, searched the number of bound waters, the donors, the protons' places, the shape and the conformation. The lowest forms were then relaxed in B3LYP-D4 by PySCF, in C-PCM water with SMD's radii, with def2-SVP on H to F, def2-TZVP on heavier atoms (less the main groups' f functions), and diffuse functions on N, chalcogens and halogens. They were ranked by their free energy in ωB97M-V, the main method, less 8 kJ/mol for each bound water, which is our estimate of its gain from outer waters. The lowest was given outer waters, as were any close second and any likely form with one or two more bound waters, which may last only among outer ones. The lowest of those was then taken, by that method and the potential's vibrations, or by DFT's own where those were in doubt. It's used in every method. The model with no outer waters uses the form from which that cluster was begun, which needn't be its own lowest. Except under its clusters, a species is described below as it is with no outer waters.", "outer_waters": "The learned potential searched about 250 arrangements of the outer waters on that form, and B3LYP-D4 relaxed the whole of the likeliest cluster in which the solute keeps its protons and ligands. Its vibrations are from one-sided differences of DFT's forces, less the potential's estimate of their anharmonic error. A solute X has the chemical potential of X(H₂O)₁₂, less that of (H₂O)₁₂ at a twelfth of the liquid's concentration. One minimum so stands for the liquid's many arrangements. Bound waters may come off as it relaxes, which leaves more than 12 outer ones, and those further ones are subtracted at water's own chemical potential. The solute's conformation isn't searched again among the waters, so it may keep an inner hydrogen bond that they would really open. A free ligand, or an ion with only water's ligands, usually has the mean of two or three independent searches. Any CCSD(T) value with outer waters is ωB97M-V's, plus what CCSD(T) changes in the reaction without them, in which each proton is for this counted as H₃O⁺ less H₂O. There is none if a species has another form among the waters.", "free_energies": "All methods share the terms for nuclear motion: a rigid rotor with B3LYP-D4's unscaled harmonic vibrations, from differences of its forces, with Grimme's free-rotor entropy for modes under about 100 cm⁻¹. Small imaginary wavenumbers, which waters' nearly free turns often give, count as real. The terms include the spin's multiplicity and the symmetry number, which for a complex and its clusters is that of its donors on the nearest ideal polyhedron, halved if it's chiral and its ligand isn't. A linear complex has the whole molecule's, if that is larger. Other forms, conformers and orbital degeneracy aren't counted. Solutes are at 1 mol/L, and water is the pure liquid.", "energies": "Final energies are single points by PySCF, in the def2-TZVPD basis with density fitting, in SMD's continuum of water at 25 °C, with SMD18's radii for Br and I and at least 2 Å for each metal. Elements past Kr have def2's scalar-relativistic core potentials, and there is no other relativity, no spin–orbit coupling and no counterpoise correction. The second continuum is C-PCM, with 1.2 times the van der Waals radii (1.32 Å for H, and at least 2.4 Å for metals) and no surface tensions. The values in a vacuum are on the same structures. There most ions with two or more negative charges don't bind their last electrons, which only the basis holds in. Open shells are unrestricted. Several fillings of the centre's open shell were tried where its levels lie close.", "water": "With outer waters, a water molecule's chemical potential is the step from (H₂O)₁₂ to (H₂O)₁₃, by the means of about 16 searches of each. Without them, it's that of one molecule in the continuum, at 55.34 mol/L.", "properties": "Charges, spins and Wiberg's bond orders are of ωB97M-V's orbitals in SMD, in intrinsic atomic orbitals that are built on the free atoms' Hartree–Fock orbitals. The frontier levels are that calculation's too, where the lowest empty one is often a diffuse state, and the dipole is about the centre of mass.", "tests": "Of 464 species that were searched again with twice the starts, 13 came out over 14 kJ/mol lower with outer waters, which is 2.5 powers of ten in a constant, and 13 as much higher. The largest fall was 25 kJ/mol. Of 925 searches of outer waters on ions that had several, 1 ended over 25 kJ/mol above their middle one, or the lower of two. Such a stray is left out, but wouldn't be noticed in a complex with a ligand, which nearly always has only one. In 189 reactions with no outer waters, ωB97M-V/def2-QZVPPD was 2.9 kJ/mol from the main method on average (4.2% of their free energies' mean size). In 189 reactions with no outer waters, ωB97M-V by Psi4 was 0.9 kJ/mol from the main method on average (1.3% of their free energies' mean size).", "runs": "The runs below include those on rival forms, whose warnings needn't apply to the forms that are used."}, "results": [{"model": "with 12 outer waters", "equation": "[Ru(H₂O)₆]³⁺ + C₆H₄O₂²⁻ ⇌ [Ru(C₆H₄O₂)(H₂O)₄]⁺ + 2 H₂O", "known_error": "Against 553 binding constants that were measured, or follow from measured constants, ωB97M-V's values with 12 outer waters were 2.5 powers of ten off on average (50% of their mean size), with a mean error of +1.8. The other methods' average misses were: PBE0-D3(BJ) 3.3, r²SCAN-D4 2.9, CCSD(T) 2.5 (on 131). Between like-charged cases that differ only in the ion or the ligand, the 2741 changes were off by 67% of their measured mean size, and 92% of the 1754 of a power of ten or more had the right sign. Within one oxidation state, the 2708 changes were off by 67% of their measured mean size, and 92% of the 1736 of a power of ten or more had the right sign. The check of ωB97M-V, whose marks were 2 powers of ten, 50% and 85%, was missed. For the 172 with a ligand that we class, like this one, as binding by two donors, the mean error was +2.3, with a standard deviation of 1.8. For the 22 with this case's charges, the mean error was +1.6, with a standard deviation of 1.7. For the 9 with this ligand, the mean error was +2.7, with a standard deviation of 2.2. Too few have this ion to give an error for those.", "scatter": "Independent searches of one solute's outer waters scatter by about 6 kJ/mol, which here is a standard deviation of about 1.3 in the value.", "log₁₀ K of binding": {"ωB97M-V": 22.8, "PBE0-D3(BJ)": 23.0, "r²SCAN-D4": 23.2}, "agreement": "The 3 methods agree in sign, and span 0.4, or 2% of ωB97M-V's value. They share the structures and the model of the water, whose errors aren't in that spread."}, {"model": "with no outer waters", "equation": "[Ru(H₂O)₆]³⁺ + C₆H₄O₂²⁻ ⇌ [Ru(C₆H₄O₂)(H₂O)₄]⁺ + 2 H₂O", "known_error": "Against 553 binding constants that were measured, or follow from measured constants, ωB97M-V's values with no outer waters were 9.3 powers of ten off on average (185% of their mean size), with a mean error of +9.3. The other methods' average misses were: PBE0-D3(BJ) 10.0, r²SCAN-D4 10.1, LC-ωPBE-D3(BJ) 10.4, CCSD(T) 9.1 (on 188). Between like-charged cases that differ only in the ion or the ligand, the 2741 changes were off by 121% of their measured mean size, and 93% of the 1754 of a power of ten or more had the right sign. Within one oxidation state, the 2708 changes were off by 120% of their measured mean size, and 93% of the 1736 of a power of ten or more had the right sign. The check of ωB97M-V, whose marks were 2 powers of ten, 50% and 85%, was missed. For the 172 with a ligand that we class, like this one, as binding by two donors, the mean error was +9.8, with a standard deviation of 4.6. For the 22 with this case's charges, the mean error was +14.4, with a standard deviation of 6.3. For the 9 with this ligand, the mean error was +15.7, with a standard deviation of 6.3. Too few have this ion to give an error for those.", "log₁₀ K of binding": {"ωB97M-V": 46.6, "PBE0-D3(BJ)": 48.1, "r²SCAN-D4": 49.6, "LC-ωPBE-D3(BJ)": 46.1}, "agreement": "The 4 methods agree in sign, and span 3.5, or 8% of ωB97M-V's value. They share the structures and the model of the water, whose errors aren't in that spread.", "in_another_continuum": {"ωB97M-V in C-PCM": 66.4}}], "free_energy's_parts_kJ_per_mol": {"ωB97M-V energy in a vacuum": -2729.7, "ωB97M-V SMD solvation": 2490.8, "B3LYP-D4 nuclear motion, with spin and symmetry": -27.1, "total with no outer waters": -266.0, "ωB97M-V change to the model with outer waters": 135.6, "total with 12 outer waters": -130.4}, "species": [{"species": "[Ru(H₂O)₆]³⁺", "spin": "doublet", "spins_tried": ["doublet"], "ωB97M-V_⟨S²⟩": 0.752, "coordination_number": 6, "shape": "octahedral", "bonds_to_the_centre": [{"donor": "H₂O", "B3LYP-D4_lengths_Å": [2.025, 2.026, 2.033, 2.034, 2.084, 2.084], "ωB97M-V_bond_orders": [0.41, 0.41, 0.41, 0.41, 0.35, 0.35]}], "ωB97M-V_charges_e": {"Ru": 1.47, "H₂O, on average": 0.26}, "ωB97M-V_spin_on_the_centre": 0.92, "most_positive_proton": {"on": "O", "ωB97M-V_charge_e": 0.459, "B3LYP-D4_bond_length_Å": 0.975}, "ωB97M-V_levels_eV": {"highest filled": -10.667, "lowest empty": -1.834}, "ωB97M-V_dipole_D": 0.03, "ωB97M-V_SMD_solvation_energy_kJ_per_mol": -1990.6, "B3LYP-D4_zero_point_energy_kJ_per_mol": 409.2, "symmetry_number": 24, "searched": {"relaxations by the learned potential": 396, "constitutions ranked by DFT": 6, "forms that DFT began to relax": 10}, "its_clusters_with_outer_waters": [{"hydrogen_bonds_given_to_the_outer_waters": 12, "hydrogen_bonds_taken_from_them": 2, "ωB97M-V_charge_on_them_e": 0.99, "B3LYP-D4_bonds_to_the_centre_Å": {"H₂O": [2.018, 2.02, 2.039, 2.05, 2.105, 2.11]}, "ωB97M-V_chemical_potential_less_that_with_no_outer_waters_kJ_per_mol": -108.7}, {"hydrogen_bonds_given_to_the_outer_waters": 12, "hydrogen_bonds_taken_from_them": 2, "ωB97M-V_charge_on_them_e": 0.98, "B3LYP-D4_bonds_to_the_centre_Å": {"H₂O": [2.026, 2.027, 2.041, 2.057, 2.096, 2.103]}, "ωB97M-V_chemical_potential_less_that_with_no_outer_waters_kJ_per_mol": -104.3}, {"hydrogen_bonds_given_to_the_outer_waters": 12, "hydrogen_bonds_taken_from_them": 2, "ωB97M-V_charge_on_them_e": 1.02, "B3LYP-D4_bonds_to_the_centre_Å": {"H₂O": [2.021, 2.027, 2.031, 2.058, 2.094, 2.121]}, "ωB97M-V_chemical_potential_less_that_with_no_outer_waters_kJ_per_mol": -104.6}]}, {"species": "C₆H₄O₂²⁻", "spin": "singlet", "ωB97M-V_most_negative_donor's_charge_e": -0.92, "ωB97M-V_levels_eV": {"highest filled": -6.271, "lowest empty": 1.374}, "ωB97M-V_dipole_D": 12.17, "ωB97M-V_SMD_solvation_energy_kJ_per_mol": -926.7, "B3LYP-D4_zero_point_energy_kJ_per_mol": 218.0, "symmetry_number": 2, "searched": {"relaxations by the learned potential": 132, "constitutions ranked by DFT": 1, "forms that DFT began to relax": 3}, "its_clusters_with_outer_waters": [{"hydrogen_bonds_given_to_the_outer_waters": 0, "hydrogen_bonds_taken_from_them": 6, "ωB97M-V_charge_on_them_e": -0.68, "ωB97M-V_chemical_potential_less_that_with_no_outer_waters_kJ_per_mol": -67.7}, {"hydrogen_bonds_given_to_the_outer_waters": 0, "hydrogen_bonds_taken_from_them": 6, "ωB97M-V_charge_on_them_e": -0.68, "ωB97M-V_chemical_potential_less_that_with_no_outer_waters_kJ_per_mol": -67.4}, {"hydrogen_bonds_given_to_the_outer_waters": 0, "hydrogen_bonds_taken_from_them": 6, "ωB97M-V_charge_on_them_e": -0.65, "ωB97M-V_chemical_potential_less_that_with_no_outer_waters_kJ_per_mol": -65.4}]}, {"species": "[Ru(C₆H₄O₂)(H₂O)₄]⁺", "spin": "doublet", "spins_tried": ["doublet"], "ωB97M-V_⟨S²⟩": 0.755, "coordination_number": 6, "shape": "octahedral", "opposite_each_other": ["H₂O and H₂O", "H₂O and phenolic O of C₆H₄O₂", "H₂O and phenolic O of C₆H₄O₂"], "bonds_to_the_centre": [{"donor": "phenolic O of C₆H₄O₂", "B3LYP-D4_lengths_Å": [1.986, 1.988], "ωB97M-V_bond_orders": [0.62, 0.61]}, {"donor": "H₂O", "B3LYP-D4_lengths_Å": [2.086, 2.086, 2.14, 2.142], "ωB97M-V_bond_orders": [0.34, 0.34, 0.27, 0.27]}], "ωB97M-V_charges_e": {"Ru": 1.28, "C₆H₄O₂": -1.07, "H₂O, on average": 0.2}, "ωB97M-V_spin_on_the_centre": 0.73, "most_positive_proton": {"on": "O", "ωB97M-V_charge_e": 0.445, "B3LYP-D4_bond_length_Å": 0.973}, "ωB97M-V_levels_eV": {"highest filled": -7.537, "lowest empty": -0.99}, "ωB97M-V_dipole_D": 21.63, "ωB97M-V_SMD_solvation_energy_kJ_per_mol": -364.9, "B3LYP-D4_zero_point_energy_kJ_per_mol": 495.7, "symmetry_number": 2, "searched": {"relaxations by the learned potential": 704, "constitutions ranked by DFT": 38, "forms that DFT began to relax": 25}, "other_forms": [{"form": "[Ru(C₆H₅O₂)(OH)(H₂O)₃]⁺", "spin": "doublet", "shape": "octahedral", "donors": {"phenolic OH of C₆H₅O₂": 1, "phenolic O of C₆H₅O₂": 1, "H₂O": 3, "OH": 1}, "the_ligands'_movable_protons_are_on": {"phenolic O, bound to the centre": 1}, "free_energy_above_it_with_no_outer_waters_kJ_per_mol": {"ωB97M-V": 9.9, "PBE0-D3(BJ)": 18.4, "r²SCAN-D4": 23.5, "LC-ωPBE-D3(BJ)": 6.8}}, {"form": "[Ru(C₆H₅O₂)(OH)(H₂O)₄]⁺", "spin": "doublet", "shape": "octahedral", "donors": {"phenolic O of C₆H₅O₂": 1, "H₂O": 4, "OH": 1}, "the_ligands'_movable_protons_are_on": {"phenolic O": 1}, "free_energy_above_it_with_no_outer_waters_kJ_per_mol": {"ωB97M-V": 25.9, "PBE0-D3(BJ)": 34.7, "r²SCAN-D4": 37.2, "LC-ωPBE-D3(BJ)": 28.2}}], "B3LYP-D4_harmonic_wavenumbers_cm⁻¹": "25 98 108 128 135 143 148 155 162 165 197 206 212 261 289 299 318 379 385 399 410 461 499 509 545 549 550 559 570 634 639 704 719 727 759 765 778 812 869 877 955 996 1034 1115 1139 1236 1266 1289 1366 1464 1478 1588 1590 1592 1593 1600 1624 3174 3181 3188 3197 3712 3713 3730 3731 3787 3788 3802 3803", "B3LYP-D4_atoms_Å": "Ru 0.000 0.000 0.000; O -1.215 0.859 -1.319; C -1.461 2.133 -1.006; C -2.289 2.971 -1.773; C -2.492 4.292 -1.373; C -1.876 4.790 -0.209; C -1.051 3.972 0.563; C -0.836 2.639 0.172; O -0.060 1.791 0.855; H -2.761 2.570 -2.674; H -3.136 4.944 -1.970; H -2.045 5.827 0.093; H -0.566 4.345 1.469; O 1.274 -0.844 1.500; O 0.032 -1.876 -1.029; O -1.642 -0.613 1.131; O 1.656 0.578 -1.130; H 1.938 -1.481 1.185; H 1.766 -0.188 2.022; H -0.736 -2.031 -1.604; H 0.104 -2.667 -0.468; H -1.430 -0.873 2.045; H -2.147 -1.352 0.749; H 2.503 0.570 -0.651; H 1.795 0.053 -1.938", "forms_compared_with_outer_waters": {"about": "Each is from its own search, and as DFT left it. Their free energies are by ωB97M-V and the learned potential's vibrations, and are unsure by about 10 kJ/mol. ", "forms": [{"form": "[Ru(C₆H₄O₂)(H₂O)₄]⁺", "spin": "doublet", "shape": "octahedral", "donors": {"phenolic O of C₆H₄O₂": 2, "H₂O": 4}, "free_energy_kJ_per_mol": 0}, {"form": "[Ru(C₆H₅O₂)(OH)(H₂O)₃]⁺", "spin": "doublet", "shape": "octahedral", "donors": {"phenolic OH of C₆H₅O₂": 1, "phenolic O of C₆H₅O₂": 1, "H₂O": 3, "OH": 1}, "the_ligands'_movable_protons_are_on": {"phenolic O, bound to the centre": 1}, "free_energy_kJ_per_mol": 21}]}, "its_clusters_with_outer_waters": [{"hydrogen_bonds_given_to_the_outer_waters": 8, "hydrogen_bonds_taken_from_them": 5, "ωB97M-V_charge_on_them_e": 0.41, "B3LYP-D4_bonds_to_the_centre_Å": {"phenolic O of C₆H₄O₂": [1.981, 2.022], "H₂O": [2.066, 2.068, 2.12, 2.159]}, "ωB97M-V_chemical_potential_less_that_with_no_outer_waters_kJ_per_mol": -55.1}], "the_first_cluster's_B3LYP-D4_atoms_Å": "Ru 0.000 0.000 0.000; O -1.121 0.719 -1.522; C -1.367 2.028 -1.372; C -2.137 2.776 -2.275; C -2.340 4.141 -2.047; C -1.783 4.767 -0.922; C -1.016 4.030 -0.013; C -0.806 2.663 -0.235; O -0.070 1.889 0.593; H -2.564 2.278 -3.150; H -2.939 4.722 -2.753; H -1.948 5.834 -0.750; H -0.576 4.501 0.869; O 1.165 -0.718 1.669; O 0.064 -2.005 -0.686; O -1.735 -0.371 1.062; O 1.699 0.359 -1.120; H 1.692 -1.506 1.370; H 1.855 -0.081 2.000; H -0.174 -2.163 -1.639; H -0.458 -2.649 -0.131; H -1.570 -0.858 1.907; H -2.408 -0.925 0.556; H 2.581 0.101 -0.725; H 1.659 0.009 -2.055; O 0.725 2.115 -4.362; H 1.149 2.497 -5.145; H 1.156 2.556 -3.589; O 1.462 -0.377 -3.674; H 1.192 0.509 -4.044; H 2.286 -0.615 -4.125; O -3.389 -1.970 -0.222; H -2.843 -2.754 -0.023; H -3.200 -1.734 -1.168; O 2.563 -2.698 0.446; H 3.221 -2.028 0.167; H 1.838 -2.624 -0.207; O -0.384 -2.327 -3.311; H -0.106 -3.170 -3.700; H 0.290 -1.656 -3.589; O 1.915 3.032 -2.053; H 2.863 3.187 -2.184; H 1.865 2.160 -1.606; O -1.347 -3.629 0.906; H -1.059 -4.550 0.991; H -1.191 -3.211 1.783; O 3.210 0.887 2.326; H 2.859 1.810 2.180; H 3.605 0.870 3.211; O 2.034 3.176 1.673; H 1.221 2.734 1.310; H 1.718 3.727 2.406; O 3.996 -0.321 0.023; H 3.905 0.148 0.890; H 4.821 -0.008 -0.377; O -0.836 -1.953 3.058; H -0.935 -1.936 4.022; H 0.033 -1.540 2.849; O -2.778 -1.025 -2.701; H -2.231 -0.295 -2.308; H -2.091 -1.613 -3.076"}], "run_times": ["a search by a learned potential (OrbMol-v2, with a cheap continuum), with single points by B3LYP-D4 in C-PCM water in PySCF, 6 runs (3 to 31 atoms): 18 to 1,076 s each on 8 vCPUs (AMD EPYC, Intel Xeon).", "relaxation of the likeliest forms by B3LYP-D4 in C-PCM water, in PySCF, 2 runs (19 atoms): 747 to 863 s each on 8 vCPUs (AMD EPYC).", "a search by a learned potential (OrbMol-v2, with a cheap continuum), with single points and forces by B3LYP-D4 in C-PCM water in PySCF, 3 runs (19 to 31 atoms): 160 to 1,381 s each on 8 vCPUs (AMD EPYC, Intel Xeon).", "relaxation of the likeliest forms by B3LYP-D4 in C-PCM water, in PySCF, 2 runs (3 to 12 atoms): 17 to 85 s each on 4 vCPUs (AMD EPYC).", "vibrations by B3LYP-D4 in C-PCM water, in PySCF, 2 runs (3 to 12 atoms): 5 to 221 s each on 4 vCPUs (AMD EPYC).", "def2-TZVPD single points in PySCF, in four functionals in SMD water, and in ωB97M-V also in C-PCM and a vacuum, 12 runs (3 to 25 atoms): 11 to 2,078 s each on 4 vCPUs (AMD EPYC, Intel Xeon).", "vibrations by B3LYP-D4 in C-PCM water, in PySCF, 3 runs (19 to 25 atoms): 388 to 1,009 s each on 16 vCPUs (AMD EPYC).", "a search of outer waters by a learned potential (OrbMol-v2, with a cheap continuum), 8 runs (48 to 61 atoms): 809 to 2,029 s each on 32 vCPUs (AMD EPYC).", "relaxation with outer waters by B3LYP-D4 in C-PCM water, in PySCF, 6 runs (48 to 55 atoms): 545 to 1,447 s each on 16 vCPUs (AMD EPYC, Intel Xeon).", "vibrations with outer waters by B3LYP-D4 in C-PCM water, in PySCF, 20 runs (48 to 61 atoms): 985 to 2,326 s each on 32 vCPUs (AMD EPYC, Intel Xeon).", "def2-TZVPD single points in PySCF, in three functionals in SMD water, 6 runs (48 to 55 atoms): 778 to 2,246 s each on 16 vCPUs (AMD EPYC, Intel Xeon).", "relaxation of the likeliest forms by B3LYP-D4 in C-PCM water, in PySCF, 4 runs (28 atoms): 536 to 2,343 s each on 16 vCPUs (AMD EPYC).", "def2-TZVPD single points in PySCF, in four functionals in SMD water, and in ωB97M-V also in C-PCM and a vacuum, 3 runs (28 atoms): 1,157 to 1,180 s each on 8 vCPUs (AMD EPYC, Intel Xeon).", "vibrations by B3LYP-D4 in C-PCM water, in PySCF (28 atoms): 955 s on 32 vCPUs (AMD EPYC).", "relaxation with outer waters by B3LYP-D4 in C-PCM water, in PySCF, 2 runs (61 atoms): 1,789 to 4,050 s each on 32 vCPUs (AMD EPYC).", "def2-TZVPD single points in PySCF, in three functionals in SMD water, 2 runs (61 atoms): 1,438 to 1,578 s each on 32 vCPUs (AMD EPYC, Intel Xeon)."]}